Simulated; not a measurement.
{"formula": "LiB6C", "space_group": "Amm2", "property": "surface energy and band edges", "of": {"face": "(0 1 1)", "terminations": ["B, with 2 B at 0.36 Å and Li at 1.04 Å beneath it as cut", "2 C, with Li at 0.12 Å beneath it as cut"]}, "method": {"name": "r²SCAN on a slab, with HSE06 for the band edges that are marked so", "program": "dft", "known_error": "In our tests on ten faces, ionisation energies were on average 0.4 eV off in HSE06 and 0.8 in r²SCAN, and up to 1.1 and 1.7 too low (MgO), and seven faces' affinities 0.3 and 0.4 eV off on average, and up to 0.9 and 1.2; the surface energy is untested."}, "notes": ["The band edges given are the crystal's own.", "Broken B–C and B–B bonds may be left dangling, and a face that rebonds can have a far lower energy and other band edges.", "The surface stress is rough: in our test on one face of a metal, it went from 0.8 to 1.9 N/m with the mesh and the thickness.", "The cut breaks 8.0 B–C (1.59 Å), 8.0 Li–B (2.25 Å), 8.0 Li–C (2.22 Å) and 4.0 B–B (1.76 Å) bonds per nm², for the two new faces together.", "The slab's two sides differ, so its energy and stress are their means, and any pair of numbers is in the order of the terminations.", "The slab is bare and stoichiometric. A learned potential (PET-OMat) chose its cut and starting positions, from which r²SCAN relaxed it, with its middle held. A reconstruction may have been missed.", "The remaining notes are on the crystal's structure and ground state.", "The gap in r²SCAN is typically 20 to 30% too narrow, by our tests."], "caution": "Some of these results are doubtful; see the notes after them.", "values": {"mean_surface_energy_J_per_m2": 3.17, "ionisation_energy_eV": [5.83, 5.38], "electron_affinity_eV": [4.32, 3.87], "ionisation_energy_hse06_eV": [6.07, 5.7], "electron_affinity_hse06_eV": [4.0, 3.63], "work_function_eV": [4.4, 3.95], "mean_tensile_surface_stress_averaged_over_directions_N_per_m": -0.5, "outer_atoms_move_out_from_slab_middle_A": [{"B": -0.24}, {"C": -0.12}]}, "structure": {"cell": {"a": 4.693, "b": 8.987, "c": 5.635}, "sites": [["Li", "4d", 0, 0.206, 0], ["B", "4c", 0.3171, 0, 0.0634], ["B", "4c", 0.3166, 0, 0.578], ["B", "4e", 0.5, 0.1694, 0.158], ["B", "4e", 0.5, 0.169, 0.4829], ["B", "8f", 0.1937, 0.0978, 0.3214], ["C", "4c", 0.146, 0, 0.8194]], "relaxed_in": "r²SCAN", "starting_structure": "a calculated one from the Materials Project", "slab": {"atoms": 80, "thickness_A": 23.9, "surface_cell": {"a": 4.69, "b": 5.3, "gamma": 90.0}}}, "ground_state": {"method": "r²SCAN", "program": "dft", "energy_above_hull_meV_per_atom": 0, "magnetic_order": "none"}, "notes_on_the_results": {"notes": ["The slab has no gap, because its faces have states of their own or charge passes between them. Moments or a larger reconstruction could open a gap and lower the energy.", "HSE06 was run on a mesh that is coarse for a slab with no gap, so its band edges are less sure.", "Another cut of this face, which the learned potential puts about as low or lower, wasn't calculated to the end or failed a check."]}, "run_times": {"this_property": ["The learned potential PET-OMat, first guess at the structure, which DFT may not use (16 atoms): 10 s on 4 vCPUs (Intel Xeon).", "The learned potential PET-OMat, screening and relaxations of candidate slabs, 3 runs (at most 128 atoms): from 3.6 min (1 face) to 13 min (12 faces) on 16 vCPUs (AMD EPYC), summing to 21 min.", "r²SCAN relaxation in a fixed cell, 2 runs (cell with vacuum): 42 s (48 atoms, 12 k-points, 6 steps) and 53 s (64 atoms, 9 k-points, 15 steps) on 4 vCPUs.", "r²SCAN relaxation in a fixed cell, 5 runs (cell with vacuum): from 16 s (48 atoms, 16 k-points, 6 steps) to 61 s (96 atoms, 49 k-points, 5 steps) on 16 vCPUs (AMD EPYC), summing to 2.7 min.", "r²SCAN relaxation in a fixed cell (64 atoms, 49 k-points, cell with vacuum, 7 steps): 5 s on one H100 GPU.", "r²SCAN single point, 5 runs: from 10 s (16 atoms, 120 k-points) to 59 s (16 atoms, 2,000 k-points) on 4 vCPUs, summing to 2.2 min.", "r²SCAN single point, 12 runs: from 11 s (48 atoms, 20 k-points, cell with vacuum) to 92 s (96 atoms, 100 k-points, cell with vacuum) on 16 vCPUs (AMD EPYC), summing to 8.1 min.", "r²SCAN single point with band energies (80 atoms, 30 k-points, bands at 28 k-points, cell with vacuum): 43 s on 16 vCPUs (AMD EPYC).", "r²SCAN single point with band energies, 2 runs (16 atoms, bands at 1 k-point): 5 s (64 k-points) and 8 s (105 k-points) on 4 vCPUs (AMD EPYC).", "HSE06 single point with band energies (16 atoms, 105 k-points, bands at 3 k-points): 15 s on 16 vCPUs (AMD EPYC).", "HSE06 single point, 3 runs (cell with vacuum): from 32 s (48 atoms, 12 k-points) to 66 s (64 atoms, 16 k-points) on 16 vCPUs, summing to 2.4 min.", "Together these used 9.6 vCPU-hours and 5 s of an H100.", "These runs were for 4 cuts of its faces together."]}}